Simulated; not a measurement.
{"formula": "ZrNb2Pd9", "space_group": "I4/mmm", "property": "orbital make-up of the electronic states", "method": {"name": "r²SCAN, with Löwdin's projections of the states", "program": "our DFT code", "known_error": "In our tests on 61 crystals, our DFT code and VASP agreed within 0.05 eV on a centre and 1 point on a share nine times in ten, but another choice of orbitals often changes a share by 10 to 60% of itself, and typically moves a centre by 0.1 eV, or by 0.3 for an early metal's d and 0.7 for a metal's p."}, "notes": ["Our DFT code projects the states on free atoms' orbitals, made orthogonal by Löwdin's method, and our own script averages over energy, so counts and shares are approximate.", "A shell's centre is the mean energy of the middle 80% of its filled states, over all its element's atoms, and its marks are the means around their 10% and 90% points. Its count includes its share of the bonds, so a formally empty shell has one too.", "Energies are from the Fermi level, and states are counted down to −12 eV, or −17 for Zr 4d and Nb 4d. A shell may have gaps between its marks, so its centre is a mean and needn't be a level. Weight in a distant band can pull a mark far out, and the centre too.", "Densities of states are of both spins, and are converged to about 5%, except beside narrow peaks and in dips. Those at the Fermi level are averaged over about 0.1 eV, so beside a steep edge they take in its tail.", "The rest of the states lies in shells that aren't named, such as most elements' outer s, or in no orbital, as between the atoms. Most metals' empty p shells aren't projected on, so their neighbours' counts and shares take in part of that weight."], "values": {"filled_shells": {"Zr 4d": {"electrons_per_atom": 2.8, "centre_eV": -2.95, "lower_mark_eV": -5.2, "upper_mark_eV": -0.6}, "Nb 4d": {"electrons_per_atom": 4.0, "centre_eV": -3.04, "lower_mark_eV": -5.4, "upper_mark_eV": -0.6}, "Pd 4d": {"electrons_per_atom": 9.2, "centre_eV": -3.37, "lower_mark_eV": -5.2, "upper_mark_eV": -1.4}}, "states_at_the_fermi_level_per_eV_per_atom": 0.36, "mean_states_per_eV_per_atom_in_ranges_from_the_fermi_level": {"−1.5 to 0 eV": 0.81, "−0.3 to 0 eV": 0.36, "0 to 0.3 eV": 0.45, "0 to 1.5 eV": 0.69}, "shares_at_the_fermi_level_percent": {"Nb 4d": 38, "Pd 4d": 28, "Zr 4d": 12, "the rest": 22}, "states_at_the_fermi_level_per_eV_per_atom_of_its_element": {"Zr 4d": 0.53, "Nb 4d": 0.82, "Pd 4d": 0.13}}, "structure": {"cell": {"a": 3.928, "c": 24.176}, "sites": [["Zr", "2a", 0, 0, 0], ["Nb", "4e", 0, 0, 0.3331], ["Pd", "2b", 0, 0, 0.5], ["Pd", "4d", 0, 0.5, 0.25], ["Pd", "4e", 0, 0, 0.1683], ["Pd", "8g", 0, 0.5, 0.0864]], "relaxed_in": "r²SCAN", "starting_structure": "a calculated one from the Materials Project"}, "ground_state": {"method": "r²SCAN", "program": "our DFT code", "energy_above_hull_meV_per_atom": 17, "magnetic_order": "none"}, "notes_on_the_results": {"notes": ["Within 1.5 eV of the Fermi level the density of states, per eV and atom and averaged over about 0.1 eV, is highest (1.35) at −1.40 eV. Within 1.5 eV of the Fermi level it is lowest (0.34) at −0.30 eV."]}, "run_times": {"this_property": ["Our DFT code, r²SCAN single point with density of states (12 atoms, 9×9×9 k-mesh, 17×17×17 k-mesh for the density of states): 51 s on 16 vCPUs (AMD EPYC)."]}}